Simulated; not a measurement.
{"formula": "PbTiO3", "space_group": "P4mm", "property": "a dopant's or impurity's charge states, levels and formation energy", "of": {"defect": "Rh on Pb's site"}, "series": ["Guests on Pb's site in PbTiO3 (P4mm)", "Rh on Pb's site in different crystals"], "results": {"r²SCAN": {"method": {"name": "r²SCAN supercell at one k-point, searched from several starting structures in PBEsol, corrected for its size, and set against HSE06's band edges, with the energies of the states that are stable or nearly so from a larger supercell of 115 atoms", "program": "VASP 6.6.1 for the supercells and the alignment of the band edges, and our DFT code for the host's permittivities, gap in HSE06 and competing phases, with our own scripts for the search, the relaxations and the size correction", "known_error": "As it's run here, against 33 measured levels of 4d and 5d metals on a site (21 in Si or Ge), this method was 0.18 eV off on average, or 14% of the gap (35% at worst), and mostly too high, where guessing mid-gap is 26% off. Any that it didn't find in the gap (5) count as at its edge. That passed our mark. The tests of the method as it's run here weren't blind: the calculation, and our rules for which values count, were refined after results on those cases had been seen, though nothing was fitted to them. Formation energies were checked only for 8 interstitial 3d metals in Si, and were 0.43 eV (16%) from measured ones on average, and mostly too low.", "formation_energies": "They are VASP's, all lowered by 0.06 eV, which is our DFT code's difference from it on single points at a charge of −1, each with its own elements. That is because VASP's PAW files here are lighter."}, "values": {"host_band_gap_in_HSE06_eV": 3.06, "stable_charges": [2, 1, 0, -1], "transition_levels": [{"charges": "+2/+1", "above_valence_band_eV": 0.2, "below_conduction_band_eV": 2.86}, {"charges": "+1/0", "above_valence_band_eV": 1.03, "below_conduction_band_eV": 2.02}, {"charges": "0/-1", "below_conduction_band_eV": 1.84}], "formation_energy_with_fermi_level_at_valence_band_top_eV": {"+2": 0.49, "+1": 0.69, "0": 1.72, "-1": 2.94}, "formation_energy_with_fermi_level_in_mid_gap_eV": 1.41, "growth_for_these_energies": {"favours_the_defect": "most", "chemical_potentials_from_elements_at_0_K_eV": {"Rh": 0.0, "Pb": -1.18}, "in_equilibrium_with": ["elemental Rh", "solid Pb₃Rh₇O₁₅ from the Materials Project", "solid PbTi₃O₇ from the Materials Project"]}, "unpaired_electrons": {"+2": null, "+1": null, "0": 1, "-1": 0}}, "bader_charges": {"method": "Bader's partition of r²SCAN's density in our DFT code, on VASP's structures and spins, in units of e. They are usually much smaller than formal charges.", "by_the_cell's_charge": {"+2": {"guest": 1.59, "atom_that_it_replaces": 1.43, "nearest_neighbours": [{"element": "O", "count": 5, "mean_charge": -1.08, "in_the_perfect_crystal": -1.23}]}, "+1": {"guest": 1.35, "atom_that_it_replaces": 1.43, "nearest_neighbours": [{"element": "O", "count": 5, "mean_charge": -1.13, "in_the_perfect_crystal": -1.23}]}, "0": {"guest": 0.89, "atom_that_it_replaces": 1.43, "nearest_neighbours": [{"element": "O", "count": 4, "mean_charge": -1.2, "in_the_perfect_crystal": -1.27}]}, "−1": {"guest": 0.59, "atom_that_it_replaces": 1.43, "nearest_neighbours": [{"element": "O", "count": 4, "mean_charge": -1.21, "in_the_perfect_crystal": -1.27}]}}}, "second_code": {"method": "Our DFT code repeated the stable states in r²SCAN as single points on VASP's structures and spins, with its own PAW files and its own energies of the elements. It then searched each for a lower electronic state, with the spin free and the atoms held. The structures, the band edges, any change in a larger supercell and any hydrogen-like estimate are taken from the first calculation, so those aren't checked.", "levels_above_valence_band": {"(+2/+1)": {"VASP_eV": 0.2, "dft_eV": 0.23, "difference_as_percent_of_the_gap": 1.0}, "(+1/0)": {"VASP_eV": 1.03, "dft_eV": 0.95, "difference_as_percent_of_the_gap": -2.7}, "(0/−1)": {"dft_eV": 1.26, "difference_as_percent_of_the_gap": 1.5}}, "formation_energy_from_the_elements_in_mid_gap": {"VASP_eV": 2.66, "dft_eV": 2.6, "difference_as_percent": -2.4}, "search_by_charge": {"+2": "It found no state more than 0.05 eV lower.", "+1": "It found no state more than 0.05 eV lower.", "0": "It found no state more than 0.05 eV lower.", "−1": "It found no state more than 0.05 eV lower."}}, "g0w0": {"method": "Our DFT code ran G₀W₀ from r²SCAN, without spin–orbit coupling, on the host's own cell, with a k-mesh of 4×4×3, and on the defect's closed shells, with the supercell's 60 sites and one k-point. A closed shell's quasiparticle gives the level with the atoms held, and our own code corrects that for the cell's size, taking its charge as a point. VASP's energy of the relaxation that follows is added where an electron leaves, and subtracted where one arrives. A level that takes several electrons at once is the mean of its steps. These levels weren't converged in the cell's size or checked against measurements, and a d or f level can depend strongly on the functional from which G₀W₀ starts.", "host's_gap_eV": 3.33, "levels": {"(+2/+1)": {"r²SCAN's_level_as_percent_of_HSE06's_gap": 7, "G₀W₀'s_level_above_its_valence_band_eV": 0.19, "as_percent_of_its_gap": 6, "steps": [{"from_charge": 1, "to_charge": 2, "G₀W₀'s_level_with_the_atoms_held_eV": -0.38, "r²SCAN's_relaxation_energy_eV": 0.43, "change_in_a_larger_supercell_eV": 0.14}]}, "(+1/0)": {"r²SCAN's_level_as_percent_of_HSE06's_gap": 34, "G₀W₀'s_level_above_its_valence_band_eV": 1.3, "as_percent_of_its_gap": 39, "steps": [{"from_charge": 1, "to_charge": 0, "G₀W₀'s_level_with_the_atoms_held_eV": 2.78, "r²SCAN's_relaxation_energy_eV": 1.57, "change_in_a_larger_supercell_eV": 0.1}]}, "(0/−1)": {"r²SCAN's_level_as_percent_of_HSE06's_gap": 40, "G₀W₀'s_level_above_its_valence_band_eV": 1.42, "as_percent_of_its_gap": 43, "steps": [{"from_charge": -1, "to_charge": 0, "G₀W₀'s_level_with_the_atoms_held_eV": 0.88, "r²SCAN's_relaxation_energy_eV": 0.52, "change_in_a_larger_supercell_eV": 0.02}]}}}}, "HSE06": {"method": {"name": "HSE06 supercell at one k-point, with the atoms relaxed from where r²SCAN left them after a search in PBEsol, and also from where the other hybrid did, and corrected for its size, with r²SCAN's changes of energy in a larger supercell of 115 atoms", "program": "Our DFT code, after the semilocal runs in VASP 6.6.1, with our own scripts for the search, the relaxations and the size correction", "known_error": "As it's run here, against 33 measured levels of 4d and 5d metals on a site (21 in Si or Ge), this method was 0.12 eV off on average, or 10% of the gap (32% at worst), and mostly too high, where guessing mid-gap is 26% off. Any that it didn't find in the gap (6) count as at its edge. That passed our mark. The tests of the method as it's run here weren't blind: the calculation, and our rules for which values count, were refined after results on those cases had been seen, though nothing was fitted to them."}, "values": {"host_band_gap_eV": 3.12, "stable_charges": [1, 0, -1], "transition_levels": [{"charges": "+1/0", "above_valence_band_eV": 0.84, "below_conduction_band_eV": 2.28}, {"charges": "0/-1", "above_valence_band_eV": 1.43, "below_conduction_band_eV": 1.69}], "capture_of_a_carrier": {"charge_before": 0, "captures": "electron", "zero_phonon_line_eV": 1.69, "relaxation_energy_eV": 0.6, "mean_phonon_energy_meV": 56, "huang_rhys_factor": 10.7, "classical_barrier_to_nonradiative_capture_eV": 0.5, "emission_peak_if_radiative_eV": 1.09, "emission_width_at_300_K_eV": 0.48}}}, "DD-RSH-CAM": {"method": {"name": "DD-RSH-CAM supercell at one k-point, with the atoms relaxed from where r²SCAN left them after a search in PBEsol, and corrected for its size, with r²SCAN's changes of energy in a larger supercell of 115 atoms", "program": "Our DFT code, after the semilocal runs in VASP 6.6.1, with our own scripts for the search, the relaxations and the size correction", "known_error": "As it's run here, against 31 measured levels of 4d and 5d metals on a site (21 in Si or Ge), this method was 0.17 eV off on average, or 13% of the gap (32% at worst), and mostly too high, where guessing mid-gap is 25% off. Any that it didn't find in the gap (6) count as at its edge. That passed our mark. It gave no value for 2 more. The tests of the method as it's run here weren't blind: the calculation, and our rules for which values count, were refined after results on those cases had been seen, though nothing was fitted to them."}, "values": {"host_band_gap_eV": 3.86, "stable_charges": [2, 1, 0, -1], "transition_levels": [{"charges": "+2/+1", "above_valence_band_eV": 0.01, "below_conduction_band_eV": 3.85}, {"charges": "+1/0", "above_valence_band_eV": 1.07, "below_conduction_band_eV": 2.79}, {"charges": "0/-1", "above_valence_band_eV": 1.95, "below_conduction_band_eV": 1.91}], "capture_of_a_carrier": {"charge_before": -1, "captures": "hole", "zero_phonon_line_eV": 1.95, "relaxation_energy_eV": 0.64, "mean_phonon_energy_meV": 57, "huang_rhys_factor": 11.3, "classical_barrier_to_nonradiative_capture_eV": 0.67, "emission_peak_if_radiative_eV": 1.31, "emission_width_at_300_K_eV": 0.5}}}}, "formation_energy_from_the_elements_in_mid_gap": {"about": "The guest comes from its element at 0 K, and any atom that it replaces returns to its own, so no compound limits their chemical potentials. The Fermi level is in the middle of HSE06's gap, and each method has its own lowest charge there. The elements have r²SCAN's structures and magnetic orders in each method, but for weak moments and moves worth under 0.05 eV, and any change that r²SCAN found in a larger supercell is added in each. Unless it's noted otherwise, the r²SCAN and rev-vdW-DF2 values are VASP's, shifted by our DFT code's difference from it on single points in r²SCAN. The HSE06 value comes from the same code and supercells as its levels, with no dispersion forces. The rev-vdW-DF2 value comes from single points in VASP on r²SCAN's structures and spins, at each charge within 0.5 eV of the lowest in r²SCAN. HSE06's and rev-vdW-DF2's formation energies haven't been checked against measurements. HSE06's value rests on elemental Rh, and a hybrid is poorly suited to a metal with partly filled d bands.", "r²SCAN": {"program": "VASP, shifted towards our DFT code", "charge": -1, "energy_eV": 2.6}, "HSE06": {"program": "our DFT code", "charge": -1, "energy_eV": 1.88, "by_charge_with_fermi_level_at_valence_band_top_eV": {"+1": 1.17, "0": 2.0, "−1": 3.43}}, "rev-vdW-DF2": {"program": "VASP, shifted towards our DFT code", "charge": -1, "energy_eV": 2.58}, "agreement": {"on_the_sign": "they agree", "spread_eV": 0.72, "spread_as_percent_of_the_mean_size": 31}}, "explaining_quantities": {"about": "These are for the first supercell, and the charges that came out stable, except those whose energy is only an estimate. Each functional relaxes from the last one's structure, and stops once it's predicted to gain under 8 meV more (16 in r²SCAN, after its first step), so distances may be a few hundredths of an Å off its own minimum, or still the last one's. One k-point can split bonds that should be equal, by as much as 6% for a soft centre in a narrow gap, and so a splitting of that size doesn't show a real distortion. A guest's move off its site may be false too. Orbitals are Kohn–Sham ones at the supercell's one k-point, which misses the band edges, and count from that functional's own valence-band top with no correction for the cell's charge, so they aren't transition levels. The nearest atoms needn't all be bonded.", "host_band_edges_on_r²SCAN's_structure_with_the_mean_potentials_aligned": {"r²SCAN": {"valence_band_top_eV": 0.0, "conduction_band_bottom_eV": 2.14}, "HSE06": {"valence_band_top_eV": -0.37, "conduction_band_bottom_eV": 2.69}}, "host_static_permittivity_in_r²SCAN_principal_values": [16.8, 52.2, 52.2], "r²SCAN": {"moments_and_shares": "within VASP's atomic spheres", "nearest_atoms_of_the_replaced_atom_Å": {"O": [2.48, 2.49, 2.49, 2.49, 2.8, 2.8, 2.81, 2.81]}, "by_charge": {"+2": {"is_settled": false, "nearest_atoms_Å": {"O": [1.92, 1.97, 1.98, 2.06, 2.07, 3.05], "Ti": [2.97, 2.98]}, "guest_off_its_site_Å": 0.72, "largest_move_of_a_host_atom_Å": 0.54, "the_cell's_moment_μB": 1, "moment_on_the_guest_μB": 0.61, "highest_filled_orbital": {"eV": -0.54, "percent_on_the_guest": 18}, "lowest_empty_orbital": {"eV": -0.06, "percent_on_the_guest": 60}}, "+1": {"is_settled": false, "nearest_atoms_Å": {"O": [1.91, 2.08, 2.09, 2.09, 2.1, 3.11], "Ti": [2.93, 2.94]}, "guest_off_its_site_Å": 0.75, "largest_move_of_a_host_atom_Å": 0.46, "the_cell's_moment_μB": 0, "highest_filled_orbital": {"eV": -0.22, "percent_on_the_guest": 60}, "lowest_empty_orbital": {"eV": 1.7, "percent_on_the_guest": 62}}, "0": {"nearest_atoms_Å": {"O": [2.03, 2.03, 2.03, 2.03], "Ti": [2.82, 2.82, 2.82, 2.82]}, "guest_off_its_site_Å": 1.69, "largest_move_of_a_host_atom_Å": 0.16, "the_cell's_moment_μB": 1, "moment_on_the_guest_μB": 0.75, "highest_filled_orbital": {"eV": -0.02, "percent_on_the_guest": 67}, "lowest_empty_orbital": {"eV": 1.0, "percent_on_the_guest": 70}}, "-1": {"nearest_atoms_Å": {"O": [2.04, 2.04, 2.04, 2.04], "Ti": [2.78, 2.78, 2.78, 2.79]}, "guest_off_its_site_Å": 1.58, "largest_move_of_a_host_atom_Å": 0.12, "the_cell's_moment_μB": 0, "highest_filled_orbital": {"eV": 0.65, "percent_on_the_guest": 74}, "lowest_empty_orbital": {"eV": 2.31, "percent_on_the_guest": 4}}}}, "HSE06": {"moments_and_shares": "Hirshfeld's and Voronoi's, in our DFT code", "nearest_atoms_of_the_replaced_atom_Å": {"O": [2.46, 2.46, 2.46, 2.46, 2.82, 2.82, 2.82, 2.82]}, "by_charge": {"+1": {"nearest_atoms_Å": {"O": [1.95, 1.95, 1.95, 1.95], "Ti": [2.98, 2.98, 2.99, 2.99]}, "guest_off_its_site_Å": 1.04, "largest_move_of_a_host_atom_Å": 0.13, "the_cell's_moment_μB": 2, "moment_on_the_guest_μB": 1.47, "highest_filled_orbital": {"eV": -0.59, "percent_on_the_guest": 3}, "lowest_empty_orbital": {"eV": 1.88, "percent_on_the_guest": 67}}, "0": {"nearest_atoms_Å": {"O": [2.01, 2.01, 2.02, 2.02], "Ti": [2.82, 2.82, 2.83, 2.83]}, "guest_off_its_site_Å": 1.64, "largest_move_of_a_host_atom_Å": 0.15, "the_cell's_moment_μB": 1, "moment_on_the_guest_μB": 0.79, "highest_filled_orbital": {"eV": -0.36, "percent_on_the_guest": 22}, "lowest_empty_orbital": {"eV": 2.06, "percent_on_the_guest": 65}}, "-1": {"nearest_atoms_Å": {"O": [2.03, 2.03, 2.03, 2.03], "Ti": [2.77, 2.77, 2.78, 2.78]}, "guest_off_its_site_Å": 1.54, "largest_move_of_a_host_atom_Å": 0.12, "the_cell's_moment_μB": 0, "highest_filled_orbital": {"eV": 0.65, "percent_on_the_guest": 64}, "lowest_empty_orbital": {"eV": 3.31, "percent_on_the_guest": 3}}}}, "DD-RSH-CAM": {"moments_and_shares": "Hirshfeld's and Voronoi's, in our DFT code", "nearest_atoms_of_the_replaced_atom_Å": {"O": [2.45, 2.45, 2.45, 2.45, 2.83, 2.83, 2.83, 2.83]}, "by_charge": {"+2": {"nearest_atoms_Å": {"O": [1.87, 1.87, 1.87, 1.87], "Ti": [2.99, 2.99, 3.0, 3.0]}, "guest_off_its_site_Å": 1.2, "largest_move_of_a_host_atom_Å": 0.21, "the_cell's_moment_μB": 3, "moment_on_the_guest_μB": 1.92, "highest_filled_orbital": {"eV": -0.59, "percent_on_the_guest": 1}, "lowest_empty_orbital": {"eV": 1.55, "percent_on_the_guest": 64}}, "+1": {"nearest_atoms_Å": {"O": [1.94, 1.94, 1.94, 1.94], "Ti": [2.98, 2.98, 2.98, 2.98]}, "guest_off_its_site_Å": 1.03, "largest_move_of_a_host_atom_Å": 0.13, "the_cell's_moment_μB": 2, "moment_on_the_guest_μB": 1.55, "highest_filled_orbital": {"eV": -0.6, "percent_on_the_guest": 1}, "lowest_empty_orbital": {"eV": 2.67, "percent_on_the_guest": 69}}, "0": {"nearest_atoms_Å": {"O": [2.01, 2.02, 2.02, 2.02], "Ti": [2.83, 2.83, 2.83, 2.83]}, "guest_off_its_site_Å": 1.6, "largest_move_of_a_host_atom_Å": 0.14, "the_cell's_moment_μB": 1, "moment_on_the_guest_μB": 0.85, "highest_filled_orbital": {"eV": -0.47, "percent_on_the_guest": 13}, "lowest_empty_orbital": {"eV": 2.93, "percent_on_the_guest": 65}}, "-1": {"nearest_atoms_Å": {"O": [2.03, 2.03, 2.03, 2.03], "Ti": [2.77, 2.78, 2.78, 2.78]}, "guest_off_its_site_Å": 1.52, "largest_move_of_a_host_atom_Å": 0.12, "the_cell's_moment_μB": 0, "highest_filled_orbital": {"eV": 0.71, "percent_on_the_guest": 65}, "lowest_empty_orbital": {"eV": 4.02, "percent_on_the_guest": 3}}}}}, "structure": {"host": {"relaxed_in": "r²SCAN", "relaxed_by": "our DFT code", "cell": {"a": 3.842, "c": 4.483}, "sites": [["Pb", "1a", 0, 0, 0], ["Ti", "1b", 0.5, 0.5, 0.4515], ["O", "1b", 0.5, 0.5, 0.8398], ["O", "2c", 0.5, 0, 0.3487]], "starting_structure": "a measured one from the Crystallography Open Database"}, "defect_in_r²SCAN": {"supercell_vectors_Å": [[7.685, -3.842, 4.483], [3.842, 7.685, -4.483], [-3.842, 7.685, 4.483]], "the_16_nearest_atoms_from_the_guest_by_charge_Å": {"+2, not settled": [["O", 0.0, 1.46, 1.24], ["O", -1.53, -0.55, 1.12], ["O", 1.54, -0.56, 1.12], ["O", 1.47, 1.03, -1.01], ["O", -1.44, 1.03, -1.06], ["Ti", 2.02, 1.37, 1.69], ["Ti", -1.99, 1.38, 1.74], ["O", 0.01, -2.75, 1.31], ["O", -1.88, -2.56, -1.01], ["O", 1.93, -2.55, -0.97], ["Pb", 0.0, 3.4, -0.43], ["Ti", 1.85, 1.21, -2.78], ["Ti", -1.87, -2.58, 1.62], ["Ti", 1.88, -2.57, 1.63], ["Ti", -1.81, 1.23, -2.84], ["O", 0.01, 1.23, -3.42]], "+1, not settled": [["O", 0.0, 1.41, 1.3], ["O", -1.61, -0.62, 1.15], ["O", 1.62, -0.63, 1.15], ["O", 1.54, 1.02, -0.97], ["O", -1.52, 1.02, -1.02], ["Ti", 2.01, 1.29, 1.7], ["Ti", -1.98, 1.29, 1.74], ["O", 0.0, -2.8, 1.37], ["Pb", 0.0, 3.33, -0.38], ["O", -1.9, -2.63, -0.99], ["O", 1.94, -2.62, -0.95], ["Ti", 1.85, 1.19, -2.74], ["Ti", -1.83, 1.2, -2.8], ["O", 0.01, 1.19, -3.37], ["Ti", -1.86, -2.58, 1.67], ["Ti", 1.87, -2.58, 1.67]], "0": [["O", -2.03, 0.01, 0.0], ["O", 0.0, 2.03, -0.01], ["O", 0.0, -2.03, 0.01], ["O", 2.03, 0.0, -0.01], ["Ti", 1.99, -1.96, 0.35], ["Ti", -1.97, 1.99, 0.36], ["Ti", -1.98, -1.98, 0.36], ["Ti", 1.99, 1.98, 0.33], ["Pb", 0.02, 0.03, 2.91], ["O", 2.01, 2.0, 2.08], ["O", 2.02, -1.97, 2.1], ["O", -1.99, 2.0, 2.12], ["O", -2.01, -1.99, 2.11], ["O", 1.97, -1.95, -2.31], ["O", 1.97, 1.97, -2.32], ["O", -1.97, 1.97, -2.31]], "-1": [["O", 0.0, 2.04, 0.01], ["O", -2.04, 0.01, 0.02], ["O", 0.0, -2.04, 0.03], ["O", 2.04, 0.01, 0.0], ["Ti", 1.95, -1.93, 0.44], ["Ti", -1.94, -1.94, 0.44], ["Ti", 1.94, 1.95, 0.42], ["Ti", -1.94, 1.95, 0.44], ["Pb", 0.01, 0.02, 2.92], ["O", -1.95, -1.93, 2.2], ["O", 1.97, -1.91, 2.2], ["O", 1.96, 1.96, 2.18], ["O", -1.94, 1.95, 2.21], ["O", -1.97, -1.99, -2.2], ["O", 2.0, -1.99, -2.22], ["O", -1.99, 2.0, -2.23]]}}}, "notes": {"on all the methods": ["Charges from +3 to −1 were calculated, in a supercell of 60 atoms whose images lie 9.7 Å apart. There, at one mean-value k-point, away from Γ, VASP relaxed 67 defect structures with PBEsol, and then, with r²SCAN, the best at each charge that the defect held. A relaxation stops, often at its first step in the second functional, once it is predicted to gain under 4 meV more in the first or 8 meV in the second (16 after its first step), and that gain is counted. One that runs out of steps may have up to 50 meV left. The size correction (after Kumagai and Oba) uses a static permittivity of 17 to 52 by axis. Of the structures in PBEsol, 32 began from random distortions, at charges of +2, +1, 0 and −1. Where PBEsol left other forms near the best there, the lowest few were relaxed in r²SCAN too. Last, nine in PBEsol began from the best structure of a nearby charge. That stage found no clearly lower state that is counted. Since the first supercell's size can decide between close structures, one more of them, at a charge of 0, was relaxed in r²SCAN in a larger one too. No clearly lower state came of that.", "Only the nearest neighbours are listed, so longer bonds may be left out.", "Every value leaves out spin–orbit coupling, which in r²SCAN narrows the host's gap by 0.02 eV (1%).", "The host was relaxed with its symmetry kept. On a coarser k-mesh that both codes took, VASP's gap with the supercell's PAW files differs from our DFT code's in HSE06 by −0.065 eV (−2.1%), and in DD-RSH-CAM by −0.062 eV (−1.7%). The conduction-band bottom is set by our DFT code's gap, so depths below it from VASP's cells would change by as much against VASP's own.", "DD-RSH-CAM's share of exact exchange comes from the electronic permittivity in r²SCAN, and wasn't made self-consistent. Fitted to the screening in the random-phase approximation on r²SCAN's bands, its inverse range is 1.40 Å⁻¹.", "The search can still miss a lower structure. In 91 settled defects of a random sample, twelve further random starting structures at each charge that they held lowered the least energy at some Fermi level by over 0.1 eV in 11, in r²SCAN's first supercell. The median of those falls was 0.4 eV (17% of the gap), and the largest 1.9 eV. Counting unstable charges too, 27 of 424 states fell by over 0.1 eV. This record's values include no such further random structures.", "To scale any error here, 0.1 eV is 3.3% of this crystal's gap in HSE06. The tests and other runs of ours that the methods' notes cite mostly used earlier builds of the programs."], "on r²SCAN": ["Aligned by the mean electrostatic potential, HSE06's valence-band top lies 0.37 eV below r²SCAN's, and its conduction-band bottom 0.55 eV above r²SCAN's, whose gap is 2.14 eV with the supercell's settings. Unless it is said below, a deep level stays put while those edges move, so its depth changes by that edge's shift.", "With r²SCAN, VASP also relaxed the states that are stable or nearly so in a larger supercell, of 115 atoms whose images lie 12.2 Å apart, and corrected them likewise. That changed their energies by −0.26 eV at +2, −0.12 eV at +1, −0.02 eV at 0 and 0.00 eV at −1. The results include those changes, while the structures and the relaxation that follows a capture are the first cell's. Any other charge takes the change of the nearest one that was repeated. Counting from the valence-band top, the first cell alone gave (+2/+1) at 0.06 eV; (+1/0) at 0.93 eV; (0/−1) at 1.20 eV. A still larger cell might move (+2/+1) by up to as much again, either way.", "At a charge of +1, it has 5 O at 1.91 to 2.10 Å, where Pb had 8 O at 2.48 to 2.81 Å (of which 3 O are now 3.11 to 3.40 Å away), and lies 0.7 Å off the site. At a charge of 0, with one unpaired electron and 75% of the atoms' spin on one Rh, it has 4 O at 2.03 Å, where Pb had 8 O at 2.48 to 2.81 Å (of which 4 O are now 3.61 to 3.66 Å away), and lies 1.7 Å off the site. At a charge of +2, with one unpaired electron and 60% of the atoms' spin on one Rh, it has 5 O at 1.92 to 2.07 Å, where Pb had 8 O at 2.48 to 2.81 Å (of which 3 O are now 3.05 to 3.35 Å away), and lies 0.7 Å off the site. At a charge of −1, it has 4 O at 2.04 Å, where Pb had 8 O at 2.48 to 2.81 Å (of which 4 O are now 3.56 to 3.60 Å away), and lies 1.6 Å off the site.", "At a charge of +3 it or the atoms near it can rearrange, but the best such structure that was found misses being stable by 0.73 eV where it comes nearest: it has 4 O at 1.90 to 1.95 Å, where Pb had 8 O at 2.48 to 2.81 Å (of which 4 O are now 3.02 to 3.08 Å away), and lies 0.7 Å off the site.", "Of that relaxation, 0.24 eV is the correction for the cell's size, mostly for the ions' polarisation beyond it. The motion and its forces are only those within the cell. By the forces that set off that motion, the phonons' mean energy is 48 meV, and so the Huang–Rhys factor is 12. That makes the band 0.39 eV wide at half its height in the cold, and 0.46 eV at 300 K. The two states' parabolas cross 0.71 eV up, which is the classical barrier to capture without light. Any error in HSE06's gap passes into these energies. Stiff modes rule the phonons' mean energy, so the Huang–Rhys factor is a lower bound. This isn't the light of a transition within Rh's own d or f shells, which wasn't calculated. In our tests of an earlier version of this method in GaN, emission peaks were 0.15 to 0.9 eV too low, or 4 to 26% of its gap.", "Where Rh has a partly filled d or f shell, its levels are less sure, since r²SCAN misplaces such a shell. The spin isn't settled, since in the first supercell, with three unpaired electrons the charge of +2 lies only about 0.13 eV higher than with one; and with two unpaired electrons the charge of +1 lies only about 0.13 eV higher than with none. That near the valence-band top, and at so high a charge, (+2/+1) may not lie in the gap at all, given the error of the correction for the cell's size.", "O₂ is taken as no richer than at 1000 K and 1 bar, and all else is at 0 K. With the Fermi level less than 0.11 eV below the conduction-band bottom its energy is below zero, so it would form until it had pushed the Fermi level back.", "The level (+2/+1) lies inside r²SCAN's own valence band, and would leave the gap if it moved with that edge to HSE06's. The charge 0 is stable by only 0.09 eV, which is within this method's error, so it may not be stable at all. In such a compound of Pb and Ti, HSE06's gap may be too wide as well as too narrow, and the levels' depths err with it. The edges' error also passes into the formation energies of charged states, and of those with a shallow or localised carrier.", "The chemical potentials rest on energies at 0 K in r²SCAN, by our DFT code, of the elements, the host and any competing phases, each relaxed within its symmetry and searched for lower magnetic states in small cells. Those phases were picked from lists of known and predicted crystals by earlier calculations and learned potentials' estimates, so one may have been missed. Unmeasured cells that seem to be only the host with a little of the guest weren't counted."], "on HSE06": ["Our DFT code then relaxed the perfect cell and nine of the defect's structures in HSE06, on the same lattice. The perfect cell's atoms moved by up to 0.04 Å, which gained 0.22 eV, and the defect's structures were given the same moves beforehand. The valence-band top and the gap of 3.12 eV are HSE06's by our DFT code for the crystal's own cell, whose atoms were relaxed likewise, but on a k-mesh and with its symmetry kept. That widened the gap by 0.06 eV.", "At each structure's end our DFT code searched for a lower electronic state, with the net spin free. The atoms were held in that search, so it can miss a state that is lower only once they have moved. For the states that count it found none more than 0.03 eV lower.", "At a charge of +3 the defect was also relaxed from the structure and spin that it has in DD-RSH-CAM, which gave the state that counts, whose gain on relaxing is from there. At a charge of +2 the defect was also relaxed from the structure and spin that it has in DD-RSH-CAM, which gave no clearly lower state that it holds tightly.", "With r²SCAN, VASP also relaxed the states that are stable or nearly so in a larger supercell, of 115 atoms whose images lie 12.2 Å apart, and corrected them likewise. That changed their energies by −0.26 eV at +2, −0.12 eV at +1, −0.02 eV at 0 and 0.00 eV at −1. HSE06 wasn't run in that cell, and its energies at those charges are given the same changes. A still larger cell might move a level by up to as much again, either way. Any other charge takes the change of the nearest one that was repeated.", "As the Fermi level rises through the gap, the defect's charge goes from +1 to 0, then −1. (+1/0) lies 0.84 eV above the valence-band top and 2.28 eV below the conduction-band bottom. (0/−1) lies 1.43 eV above the valence-band top and 1.69 eV below the conduction-band bottom.", "At a charge of +1, with two unpaired electrons and 73% of the atoms' spin on one Rh, it has 4 O at 1.95 Å, where Pb had 8 O at 2.45 to 2.83 Å (of which 4 O are now 3.28 Å away), and lies 1.0 Å off the site. At a charge of 0, with one unpaired electron and 79% of the atoms' spin on one Rh, it has 4 O at 2.02 Å, where Pb had 8 O at 2.45 to 2.83 Å (of which 4 O are now 3.62 to 3.66 Å away), and lies 1.6 Å off the site. At a charge of −1, it has 4 O at 2.03 Å, where Pb had 8 O at 2.45 to 2.83 Å (of which 4 O are now 3.58 to 3.62 Å away), and lies 1.5 Å off the site.", "The defect's own relaxation in HSE06 gained 0.01 eV at +3, 0.06 eV at +2, 0.03 eV at +1, 0.03 eV at 0 and 0.02 eV at −1.", "At a charge of 0 the defect can capture an electron from the conduction-band bottom, which frees 1.69 eV. The atoms then move, by 2.8 amu^½ Å in mass-weighted distance, and give 0.60 eV to phonons, so the emission peaks at 1.09 eV. Of that relaxation, 0.25 eV is the correction for the cell's size, mostly for the ions' polarisation beyond it. The motion and its forces are only those within the cell. By the forces that set off that motion, the phonons' mean energy is 56 meV, and so the Huang–Rhys factor is 11. That makes the band 0.43 eV wide at half its height in the cold, and 0.48 eV at 300 K. The two states' parabolas cross 0.50 eV up, which is the classical barrier to capture without light. Any error in HSE06's gap passes into these energies. Stiff modes rule the phonons' mean energy, so the Huang–Rhys factor is a lower bound. This isn't the light of a transition within Rh's own d or f shells, which wasn't calculated. This hybrid's light, as it's calculated here, wasn't checked against measurement.", "Where Rh has a partly filled d or f shell, its levels are less sure, since its starting structures and spins come from semilocal functionals, and a hybrid too can misplace such a shell.", "In such a compound of Pb and Ti, HSE06's gap may be too wide as well as too narrow, and the levels' depths err with it."], "on DD-RSH-CAM": ["Our DFT code then relaxed the perfect cell and seven of the defect's structures in DD-RSH-CAM, on the same lattice. The perfect cell's atoms moved by up to 0.05 Å, which gained 0.43 eV, and the defect's structures were given the same moves beforehand. The valence-band top and the gap of 3.86 eV are DD-RSH-CAM's by our DFT code for the crystal's own cell, whose atoms were relaxed likewise, but on a k-mesh and with its symmetry kept. That widened the gap by 0.10 eV. DD-RSH-CAM's share of exact exchange falls from 100% at short range to 17% at long range, which is the inverse of the crystal's electronic permittivity, and is half way between at 0.3 Å. Where a band edge is made of d levels whose shell isn't full, DD-RSH-CAM's gap can be far too wide: by 1 to 3 eV in the monoxides from MnO to NiO (Liu et al., 2020, J. Phys.: Condens. Matter 32, 015502). In our tests it is 0.7 eV too wide in TiO₂, whose shell is empty, and in LiCoO₂, whose cobalt has no moment, it is 6.5 eV where HSE06 gives 4.2.", "At each structure's end our DFT code searched for a lower electronic state, with the net spin free. The atoms were held in that search, so it can miss a state that is lower only once they have moved. At a charge of +3 the state that counts is that search's, with opposed moments and no net spin, and lies 0.70 eV below the state with no net spin from which the search began, which is part of its gain on relaxing.", "With r²SCAN, VASP also relaxed the states that are stable or nearly so in a larger supercell, of 115 atoms whose images lie 12.2 Å apart, and corrected them likewise. That changed their energies by −0.26 eV at +2, −0.12 eV at +1, −0.02 eV at 0 and 0.00 eV at −1. DD-RSH-CAM wasn't run in that cell, and its energies at those charges are given the same changes. A still larger cell might move a level by up to as much again, either way. Any other charge takes the change of the nearest one that was repeated.", "As the Fermi level rises through the gap, the defect's charge goes from +2 to +1, then 0, then −1. (+2/+1) lies 0.01 eV above the valence-band top and 3.85 eV below the conduction-band bottom. (+1/0) lies 1.07 eV above the valence-band top and 2.79 eV below the conduction-band bottom. (0/−1) lies 1.95 eV above the valence-band top and 1.91 eV below the conduction-band bottom.", "At a charge of +1, with two unpaired electrons and 77% of the atoms' spin on one Rh, it has 4 O at 1.94 Å, where Pb had 8 O at 2.44 to 2.84 Å (of which 4 O are now 3.29 Å away), and lies 1.0 Å off the site. At a charge of +2, with three unpaired electrons and 63% of the atoms' spin on one Rh, it has 4 O at 1.87 Å, where Pb had 8 O at 2.44 to 2.84 Å (of which 4 O are now 3.39 Å away), and lies 1.2 Å off the site. At a charge of 0, with one unpaired electron and 81% of the atoms' spin on one Rh, it has 4 O at 2.02 Å, where Pb had 8 O at 2.44 to 2.84 Å (of which 4 O are now 3.63 to 3.65 Å away), and lies 1.6 Å off the site. At a charge of −1, it has 4 O at 2.03 Å, where Pb had 8 O at 2.44 to 2.84 Å (of which 4 O are now 3.59 to 3.63 Å away), and lies 1.5 Å off the site.", "The defect's own relaxation in DD-RSH-CAM gained 0.79 eV at +3, 0.08 eV at +2, 0.04 eV at +1, 0.07 eV at 0 and 0.05 eV at −1.", "At a charge of −1 the defect can capture a hole from the valence-band top, which frees 1.95 eV. The atoms then move, by 2.6 amu^½ Å in mass-weighted distance, and give 0.64 eV to phonons, so the emission peaks at 1.31 eV. Of that relaxation, 0.27 eV is the correction for the cell's size, mostly for the ions' polarisation beyond it. The motion and its forces are only those within the cell. By the forces that set off that motion, the phonons' mean energy is 57 meV, and so the Huang–Rhys factor is 11. That makes the band 0.45 eV wide at half its height in the cold, and 0.50 eV at 300 K. The two states' parabolas cross 0.67 eV up, which is the classical barrier to capture without light. Any error in DD-RSH-CAM's gap passes into these energies. Stiff modes rule the phonons' mean energy, so the Huang–Rhys factor is a lower bound. This isn't the light of a transition within Rh's own d or f shells, which wasn't calculated. This hybrid's light, as it's calculated here, wasn't checked against measurement.", "Where Rh has a partly filled d or f shell, its levels are less sure, since its starting structures and spins come from semilocal functionals, and a hybrid too can misplace such a shell. That near the valence-band top, and at so high a charge, (+2/+1) may not lie in the gap at all, given the error of the correction for the cell's size."]}, "run_times": ["HSE06 single point, with a search for lower states, in our DFT code, 2 runs (60 atoms): 130 to 396 s each on 8 vCPUs (AMD EPYC).", "HSE06 relaxation, with a search for lower states, in our DFT code, 10 runs (60 atoms): 192 to 1,998 s each on 8 vCPUs (AMD EPYC, Intel Xeon).", "HSE06 band edges of the host in our DFT code (5 atoms): 8 s on 16 vCPUs (AMD EPYC).", "HSE06 relaxation of the host's own cell in our DFT code (5 atoms): 46 s on 8 vCPUs (Intel Xeon).", "HSE06 band edges of the host in our DFT code (5 atoms): 23 s on 8 vCPUs (Intel Xeon).", "DD-RSH-CAM single point, with a search for lower states, in our DFT code, 2 runs (60 atoms): 433 to 1,696 s each on 8 vCPUs (AMD EPYC, Intel Xeon).", "DD-RSH-CAM relaxation, with a search for lower states, in our DFT code, 9 runs (60 atoms): 430 to 3,906 s each on 8 vCPUs (AMD EPYC, Intel Xeon).", "DD-RSH-CAM band edges of the host in our DFT code (5 atoms): 13 s on 16 vCPUs (AMD EPYC).", "DD-RSH-CAM relaxation of the host's own cell in our DFT code (5 atoms): 74 s on 8 vCPUs (Intel Xeon).", "DD-RSH-CAM band edges of the host in our DFT code (5 atoms): 29 s on 8 vCPUs (AMD EPYC).", "HSE06 single point of a reference in our DFT code, 2 runs (1 atoms): 18 s each on 8 vCPUs (AMD EPYC).", "r²SCAN single point, with a search for lower states, in our DFT code, 5 runs (60 atoms): 51 to 128 s each on 8 vCPUs (AMD EPYC, Intel Xeon).", "r²SCAN single point of a reference in our DFT code, 2 runs (1 atoms): 3 to 4 s each on 8 vCPUs (AMD EPYC).", "G₀W₀ of the host in our DFT code (5 atoms): 7 s on 16 vCPUs (AMD EPYC).", "G₀W₀ of a doped supercell in our DFT code, 2 runs (60 atoms): 50 to 129 s each on 16 vCPUs (AMD EPYC, Intel Xeon)."]}